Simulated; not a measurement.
{"formula": "Ca5ZnO6", "space_group": "C2/m", "property": "point defect", "of": {"defect": "Li on Ca's site", "site": ["Ca", "4g", 0, 0.3361, 0]}, "method": {"name": "HSE06 supercell at one k-point, with the atoms held where r²SCAN left them after a search in PBEsol, and corrected for its size", "program": "VASP 6.6.1, with our DFT code for the band gap and the permittivities, and pydefect 0.10.1 for the correction", "known_error": "Only two deep acceptors' levels were checked, which were 0.06 and 0.13 eV deeper than measured; it binds localised holes less deeply than our study in r²SCAN, by up to 2 eV in the widest gaps."}, "notes": ["This Li has no valence electron left to give once the defect's charge is −1, so at +1 the further holes are on the host's atoms. Only the nearest neighbours are listed, so longer bonds may be left out.", "The remaining notes are on the crystal's structure and ground state.", "The gap in r²SCAN is typically 20 to 30% too narrow, by our tests."], "caution": "Some of these results are doubtful; see the notes after them.", "structure": {"cell": {"a": 5.769, "b": 10.009, "c": 5.758, "beta": 109.37}, "sites": [["Ca", "2a", 0, 0, 0], ["Ca", "4g", 0, 0.3361, 0], ["Ca", "4h", 0, 0.1672, 0.5], ["Zn", "2d", 0, 0.5, 0.5], ["O", "4i", 0.2589, 0, 0.7417], ["O", "8j", 0.2444, 0.3381, 0.7465]], "relaxed_in": "r²SCAN", "starting_structure": "a calculated one from the Alexandria database"}, "values": {"host_band_gap_eV": 5.14, "stable_charges": null, "transition_levels": [{"charges": "+1/-1", "above_valence_band_eV": null, "below_conduction_band_eV": null}]}, "ground_state": {"method": "r²SCAN", "program": "our DFT code", "energy_above_hull_meV_per_atom": 58, "magnetic_order": "none"}, "notes_on_the_results": {"notes": ["Charges from +3 to −1 were calculated, in a supercell of 72 atoms whose images lie 10.0 Å apart. There, at one mean-value k-point, away from Γ, VASP relaxed 17 defect structures with PBEsol, and then, with r²SCAN, the best at each charge that the defect held. A relaxation stops, often at its first step in the second functional, once it is predicted to gain under 4 meV more in the first or 8 meV in the second, and that gain is counted. One that runs out of steps may have up to 50 meV left. The size correction (after Kumagai and Oba) uses a static permittivity of 27 to 72 by axis. Of three sites it is on the one that is lowest at a charge of −1, by 0.04 and 0.22 eV in PBEsol. Its other charges were started only there, and on another site its levels may differ.", "VASP then ran HSE06 on three of the defect's structures and on the perfect cell, with the atoms held. Those are the states that were stable in r²SCAN or might become so, and the hybrid hasn't tested any other charge. The valence-band top is the perfect cell's highest level, moved by r²SCAN's step from its k-point to the true top, and the gap of 5.1 eV is HSE06's by our DFT code.", "As the Fermi level rises through the gap, the defect's charge seems to go from +1 to −1. (+1/−1) isn't settled: at a charge of 0, the study in r²SCAN, with self-interaction taken out, traps its hole, and the hybrid binds it less than that study does, and by under 0.6 eV if at all, on a structure from that study. Whatever that state's energy, the charges +1 and −1 cross 0.65 eV above the valence-band top and 4.49 eV below the conduction-band bottom, so the acceptor level is at least that deep. The charge of +1 may not be stable at all, since the state at a charge of 0 may lie lower.", "Counting from the valence-band top, the study from r²SCAN's energies, in the same gap, has (+1/0) unsettled at 0.11 eV; (0/−1) at 0.96 eV. That study's energy at a charge of 0 isn't plain r²SCAN's, whose self-interaction tends to spread a carrier. The trapped hole's energy is taken from its orbital, as calculated in the same structure without that carrier.", "At a charge of −1, it has 4 O at 2.08 to 2.42 Å, where Ca had 6 O at 2.34 to 2.43 Å (of which 2 O are now 2.92 Å away), and lies 0.3 Å off the site. At a charge of +1, it has 4 O at 1.95 to 2.16 Å, where Ca had 6 O at 2.34 to 2.43 Å (of which 2 O are now 2.75 to 3.14 Å away), and lies 0.5 Å off the site, and one O atom has moved 1.7 Å off its site, and two O have formed a bond of 1.51 Å.", "At a charge of +1, HSE06 leaves a force of 0.7 eV/Å, net of any in the perfect cell, on an atom, so that state might gain up to some tenths of an eV by relaxing. With self-interaction taken out, the study in r²SCAN traps a hole 0.96 eV from the valence-band top, at a charge of 0. Methods can differ by half an eV or more on such a carrier, even on one structure.", "These further numbers aren't settled. A state at a charge of 0 isn't counted, since a carrier is bound less than in r²SCAN with its self-interaction taken out. If it is counted, then by HSE06's own states, at +1, 0 and −1, the metastable (0/−1) lies 0.45 eV above the valence-band top.", "HSE06 often makes so wide a gap too narrow, by a few tenths of an eV or, in the widest, by over 2 eV, so levels may lie further from one edge or both than is given, and one just inside the true gap may be missed."]}, "run_times": {"this_property": ["Our DFT code, r²SCAN single point (12 atoms, 4×4×4 k-mesh): 4 s on 4 vCPUs (AMD EPYC 9R45).", "Our DFT code, HSE06 single point with band energies (12 atoms, 36 k-points, bands at 4 k-points): 48 s on 16 vCPUs (AMD EPYC).", "Our DFT code, r²SCAN single point with band energies (12 atoms, 5×5×5 k-mesh, bands at 4 k-points): 12 s on 4 vCPUs (AMD EPYC).", "Our DFT code, r²SCAN DFPT Γ-point phonons, permittivity and Born charges with their ground state (12 atoms, 4×4×4 k-mesh, further k-points of its own for the field's response): 31 s on 16 vCPUs (AMD EPYC).", "pydefect, finite-size charge corrections, 26 runs: 2 to 3 s each on 4 vCPUs, summing to 60 s.", "Its runs, timed or not, include those on the perfect crystal, and the semilocal search for the defect's structures."]}}